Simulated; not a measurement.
{"formula": "LuNpPO", "space_group": "Pmc2_1", "property": "Mössbauer parameters", "of": {"nucleus": "237Np"}, "method": {"name": "r²SCAN", "program": "dft", "known_error": "In our tests its isomer shifts missed 6 measured ones by 6 mm/s on average, of a range of 92."}, "notes": ["The parameters are for atoms at rest. They are calculated with harder PAW data than usual. Velocities are for the γ ray of 59.54 keV. The coupling is eQVzz, for the ground level's tabulated quadrupole moment Q of +3886 mb (Stone, IAEA, INDC(NDS)-0833, 2021).", "The isomer shift is against NpAl₂, from the density at the nucleus by a straight line that is fitted to the measured shifts of 6 sites. So few sites, of which only one is in a metal, make the known error itself unsure. The one of Np(VI) was missed by 16 mm/s when it was left out of the fit. We haven't compared this nucleus's calculated couplings with measured ones.", "Spin–orbit coupling is left out, which can move the gradients at and beside Lu and Np. In our tests it moved some heavy elements' by next to nothing, and Bi's in Bi₂Se₃ by over half.", "The gradients are those of the magnetic state, whose order, uneven filling of the orbitals or slight distortion can give a site a gradient or an asymmetry that the structure's symmetry forbids.", "The remaining notes are on the crystal's structure and ground state.", "A partly filled 5f shell has several states in r²SCAN, and a calculation can end in one that is up to 0.1 eV per atom above the lowest, with another gap and another ranking of the magnetic orders. In our tests, r²SCAN's volumes for metals with moments on uranium, plutonium or americium ran from 6% too small to 15% too large.", "The ground state's moments on neptunium are the spins alone, without the orbital moments that spin–orbit coupling brings. The real moments on neptunium, and their order, may be quite different, and in many such metals they vanish.", "DFT can miss strong correlation in the 5f bands of neptunium, so the real states at the Fermi level may be quite different.", "r²SCAN can give a metal moments that are too large, or that the real one lacks, and can choose the wrong order."], "structure": {"cell": {"a": 4.155, "b": 7.466, "c": 5.833}, "sites": [["Lu", "2a", 0, 0.1195, 0], ["Np", "2b", 0.5, 0.2934, 0.4423], ["P", "2b", 0.5, 0.3337, 0.9372], ["O", "2a", 0, 0.1573, 0.3694]], "relaxed_in": "r²SCAN", "starting_structure": "a calculated one from the Open Quantum Materials Database"}, "values": {"sites": {"Np": {"isomer_shift_mm_per_s": 16, "quadrupole_coupling_mm_per_s": null}}}, "ground_state": {"method": "r²SCAN", "program": "dft", "energy_above_hull_meV_per_atom": 318, "magnetic_order": "antiferromagnetic"}, "notes_on_the_results": {"notes": ["At Np the calculation gives a quadrupole coupling eQVzz of −24.41 mm/s, from Vzz = −12.5 at 73° to its shortest bond (to O) and η = 0.84, with Vzz in 10²¹ V/m².", "No quadrupole coupling is given as a value, since the f shell may be partly filled, and this calculation can't be relied on for which of its orbitals are filled.", "No hyperfine field is given, since at Np it usually comes mostly from the 5f electrons' orbital moment, which needs spin–orbit coupling.", "The remaining notes are on the crystal's structure and ground state.", "Spin–orbit coupling takes the ground state's density of states at the Fermi level from 0.26 to 0.19 per eV per atom."]}, "run_times": {"this_property": ["r²SCAN single point with electric field gradients, 2 runs (16 atoms, spin-polarised, 800 eV cutoff): 4.3 min (240 k-points) and 15 min (576 k-points) on 16 vCPUs (Intel Xeon)."]}}